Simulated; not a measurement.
{"material": "amorphous Al₅₈Mg₄₂ oxide", "family": "amorphous high-κ oxides", "design": {"base": "Al", "second": "Mg", "second_percent": 42, "third": null, "third_percent": 0, "fourth": null, "fourth_percent": 0, "nitrogen": 0}, "nominal_atomic_percent": {"Al": 25.33, "Mg": 18.34, "O": 56.33}, "method": "One cell of this glass, which learned potentials quenched from the melt and DFT then relaxed. One cell's values scatter about the glass's. Springs kept the hot anions from pairing. So fast a quench leaves more disorder than a real glass has, and the composition may really crystallise or unmix. VASP then calculated the cells in r²SCAN+rVV10 at one k-point, without spin. A cell counts as relaxed if no force is over 0.15 eV/Å. A learned potential proposes how the ions follow a strain or a field, and directions in which it slides are pinned. That can leave one cell's modulus a fifth too high. The moduli are Voigt's averages, an upper bound. Neighbours are counted within 1.32 times the cation's usual distance to its three nearest anions, and their means are over the cations. The mean bond length averages each kind of bond's median. The formation energy is from the elements' crystals and molecules, whose runs had their own cutoff and k-meshes, with no correction. The electrons' responses are plain r²SCAN's. The spectrum is of independent electrons on a finer mesh, with the empty bands raised by HSE06's shift. Tauc's line is fitted where α is 30,000 to 200,000 per cm, and no gap is given where it ends well below the cells' lowest transitions. The index is at 633 nm, from ε∞ in a finite field, with that spectrum's dispersion.", "check_against_measurements": {"summary": "Against measurements on dense films and bulk glasses of oxides and oxynitrides, this method's mean error, and its root-mean-square error in a change, were: density 1% low and 5% (45 cases); Young's modulus 18% low and 21% (29 cases); index 1% high and 3% (34 cases); dielectric constant κ 3% low and 37% (76 cases); Tauc gap 13% low and 23% (31 cases, and 1 with no value). Over amorphous materials of all sorts, they were 1% high and 2% for 50 bond lengths, and 1% high and 13% for 53 coordination numbers. No formation energy or thermal conductivity was compared.", "properties": {"density": {"bar": "met", "least_change_taken_as_resolved": "12%"}, "Young's modulus": {"bar": "missed, with an error in a change of 21% (23% among films), against a bar of 11% and 64% for predicting no change", "least_change_taken_as_resolved": "26%"}, "refractive index": {"bar": "missed, with an error in a change of 4.1% among films, against a bar of 3.5% and 19% for predicting no change", "least_change_taken_as_resolved": "7%"}, "dielectric constant κ": {"bar": "missed, with an error in a change of 37% (45% among films), against a bar of 15% and 90% for predicting no change", "least_change_taken_as_resolved": "57%"}, "Tauc gap": {"bar": "missed, with an error in a change of 23%, against a bar of 9% and 39% for predicting no change", "least_change_taken_as_resolved": "26%"}, "mean bond length": {"bar": "missed, with an error in a change of 2.7% among films, against a bar of 2% and 22% for predicting no change", "least_change_taken_as_resolved": "4%"}, "mean coordination number": {"bar": "missed, with an error in a change of 13% (15% among films), against a bar of 10% and 69% for predicting no change", "least_change_taken_as_resolved": "17%"}}}, "atoms_in_the_cell": {"Al": 26, "Mg": 19, "O": 58}, "density_g_per_cm3": 3.086, "youngs_modulus_gpa": 150.417, "mean_coordination": 4.578, "mean_bond_length_angstrom": 1.905, "formation_energy_ev_per_atom": -3.109, "static_dielectric_constant": 8.452, "refractive_index": 1.679, "tauc_gap_ev": 4.815, "bulk_modulus_gpa": 122.138, "shear_modulus_gpa": 58.088, "electronic_dielectric_constant": 2.773, "hse06_gap_between_levels_at_gamma_ev": 4.572, "failures": [], "structure_from_the_learned_potential": {"cubic_cell_side_angstrom": 10.417, "positions_angstrom": {"Al": [[6.021, 6.835, 4.211], [4.439, 10.171, 6.184], [1.966, 1.971, 0.437], [4.417, 3.02, 9.012], [8.311, 9.129, 3.921], [7.367, 5.629, 1.749], [7.627, 10.07, 6.717], [2.207, 10.288, 4.247], [9.453, 0.904, 8.604], [0.527, 8.982, 6.855], [3.331, 10.203, 1.419], [0.831, 5.381, 3.152], [9.473, 6.557, 5.585], [2.512, 5.11, 10.276], [8.842, 3.95, 5.153], [4.502, 5.729, 2.076], [9.776, 6.913, 0.879], [0.358, 2.357, 3.165], [2.37, 7.645, 1.798], [6.342, 0.405, 9.588], [3.555, 2.623, 6.263], [3.244, 3.053, 3.048], [4.856, 8.62, 9.798], [5.676, 7.637, 7.083], [9.142, 0.511, 1.143], [0.306, 6.412, 8.453]], "Mg": [[5.844, 3.526, 3.856], [3.039, 7.446, 4.88], [5.603, 10.379, 3.743], [9.838, 3.684, 0.656], [7.777, 1.713, 4.647], [5.748, 5.602, 9.574], [5.837, 1.656, 1.514], [6.319, 4.531, 6.696], [8.84, 4.01, 7.818], [1.337, 4.928, 6.244], [0.368, 8.548, 3.249], [0.915, 9.156, 9.998], [0.638, 1.764, 6.15], [2.98, 7.352, 7.835], [2.655, 0.385, 8.517], [8.345, 8.674, 8.986], [7.41, 2.996, 9.913], [6.593, 8.42, 1.585], [1.151, 3.081, 8.458]], "O": [[0.209, 4.77, 7.96], [3.561, 8.458, 0.628], [4.933, 7.208, 8.689], [7.188, 8.438, 7.332], [6.761, 5.463, 3.387], [9.605, 10.134, 10.034], [7.901, 4.219, 0.926], [8.422, 10.364, 5.116], [4.408, 6.868, 3.453], [0.704, 8.002, 1.182], [2.893, 5.965, 1.36], [4.693, 10.156, 8.968], [9.279, 7.756, 4.354], [10.296, 5.424, 1.671], [9.17, 9.807, 2.526], [4.748, 3.345, 7.316], [6.607, 8.998, 10.137], [5.09, 10.221, 1.749], [1.724, 8.945, 8.17], [4.106, 4.578, 9.771], [2.22, 9.419, 2.657], [1.205, 1.301, 4.268], [6.653, 8.498, 3.64], [1.58, 3.737, 3.088], [1.937, 3.185, 6.568], [10.387, 5.213, 4.737], [9.572, 7.158, 9.549], [9.444, 9.765, 7.423], [7.537, 1.064, 0.62], [0.712, 1.181, 8.048], [7.577, 0.631, 8.296], [2.103, 0.195, 0.136], [1.649, 6.947, 3.381], [3.883, 10.084, 4.496], [6.087, 0.175, 5.907], [1.878, 6.391, 9.249], [1.394, 3.706, 0.08], [1.259, 9.176, 5.236], [3.061, 1.713, 1.877], [3.293, 0.924, 6.722], [3.998, 2.879, 4.598], [4.225, 8.465, 6.52], [2.594, 6.29, 6.302], [5.866, 6.374, 5.897], [7.1, 3.429, 5.296], [8.203, 7.182, 1.554], [0.078, 1.805, 1.467], [9.24, 2.913, 3.716], [6.378, 1.695, 3.314], [9.276, 2.633, 9.316], [2.889, 2.217, 9.271], [5.622, 2.103, 9.941], [8.409, 5.364, 6.244], [4.565, 4.003, 2.35], [10.399, 7.266, 6.906], [9.401, 2.748, 6.352], [5.817, 6.327, 1.022], [7.01, 4.472, 8.574]]}}, "structure_relaxed_by_dft": {"cubic_cell_side_angstrom": 10.402, "positions_angstrom": {"Al": [[6.016, 6.829, 4.208], [4.437, 10.157, 6.17], [1.964, 1.969, 0.433], [4.405, 3.019, 9.001], [8.304, 9.117, 3.913], [7.361, 5.625, 1.746], [7.624, 10.058, 6.705], [2.213, 10.274, 4.244], [9.441, 0.895, 8.586], [0.525, 8.97, 6.847], [3.325, 10.189, 1.416], [0.829, 5.37, 3.149], [9.449, 6.551, 5.582], [2.504, 5.107, 10.269], [8.823, 3.947, 5.145], [4.493, 5.718, 2.07], [9.764, 6.91, 0.882], [0.356, 2.352, 3.155], [2.372, 7.633, 1.805], [6.329, 0.405, 9.571], [3.537, 2.622, 6.249], [3.239, 3.05, 3.04], [4.847, 8.607, 9.786], [5.664, 7.628, 7.071], [9.131, 0.511, 1.135], [0.313, 6.41, 8.443]], "Mg": [[5.839, 3.515, 3.847], [3.038, 7.409, 4.881], [5.601, 10.372, 3.73], [9.818, 3.685, 0.65], [7.769, 1.714, 4.639], [5.74, 5.593, 9.564], [5.838, 1.656, 1.504], [6.301, 4.518, 6.686], [8.824, 4.014, 7.808], [1.316, 4.917, 6.24], [0.377, 8.542, 3.253], [0.921, 9.138, 9.988], [0.622, 1.749, 6.132], [2.981, 7.332, 7.822], [2.65, 0.382, 8.5], [8.334, 8.662, 8.969], [7.407, 2.978, 9.89], [6.586, 8.413, 1.578], [1.129, 3.066, 8.441]], "O": [[0.209, 4.766, 7.966], [3.554, 8.44, 0.629], [4.928, 7.197, 8.674], [7.178, 8.425, 7.318], [6.756, 5.459, 3.383], [9.593, 10.112, 10.016], [7.883, 4.215, 0.913], [8.419, 10.352, 5.106], [4.404, 6.854, 3.45], [0.705, 7.994, 1.191], [2.882, 5.953, 1.371], [4.681, 10.142, 8.952], [9.273, 7.747, 4.348], [10.277, 5.415, 1.668], [9.152, 9.794, 2.515], [4.731, 3.336, 7.306], [6.602, 8.983, 10.114], [5.087, 10.207, 1.733], [1.724, 8.926, 8.161], [4.099, 4.574, 9.766], [2.226, 9.399, 2.66], [1.2, 1.291, 4.254], [6.643, 8.49, 3.637], [1.577, 3.732, 3.087], [1.914, 3.172, 6.548], [10.359, 5.205, 4.728], [9.561, 7.151, 9.537], [9.426, 9.746, 7.41], [7.53, 1.064, 0.609], [0.714, 1.164, 8.025], [7.568, 0.638, 8.283], [2.098, 0.193, 0.134], [1.646, 6.933, 3.388], [3.889, 10.074, 4.481], [6.085, 0.175, 5.901], [1.879, 6.394, 9.248], [1.39, 3.701, 0.084], [1.266, 9.163, 5.234], [3.051, 1.709, 1.877], [3.278, 0.92, 6.698], [3.993, 2.89, 4.59], [4.211, 8.451, 6.506], [2.591, 6.26, 6.302], [5.845, 6.363, 5.888], [7.082, 3.425, 5.287], [8.191, 7.179, 1.552], [0.074, 1.802, 1.46], [9.227, 2.911, 3.71], [6.376, 1.694, 3.301], [9.279, 2.629, 9.298], [2.879, 2.215, 9.251], [5.611, 2.1, 9.923], [8.393, 5.355, 6.247], [4.564, 3.994, 2.34], [10.384, 7.255, 6.898], [9.384, 2.749, 6.351], [5.808, 6.323, 1.022], [6.991, 4.459, 8.564]]}}, "run_times": ["melt and quench on the learned potential PET-MAD-S 1.6 (with VASP's single points, to correct its pressure), 6 runs (101 to 103 atoms): 3,414 to 12,159 s each on 4 vCPUs (AMD EPYC, Intel Xeon).", "r²SCAN+rVV10 relaxation in VASP, 6 runs (101 to 103 atoms): 206 to 512 s each on 16 vCPUs (AMD EPYC, Intel Xeon).", "r²SCAN response to a field in VASP, 4 runs (101 to 103 atoms): 455 to 1,025 s each on 16 vCPUs (AMD EPYC, Intel Xeon).", "r²SCAN+rVV10 force constants in VASP, 4 runs (101 to 103 atoms): 420 to 1,118 s each on 16 vCPUs (AMD EPYC, Intel Xeon).", "r²SCAN+rVV10 elastic constants in VASP, 6 runs (101 to 103 atoms): 484 to 948 s each on 16 vCPUs (AMD EPYC, Intel Xeon).", "HSE06 levels in VASP, 4 runs (101 to 103 atoms): 84 to 243 s each on 16 vCPUs (AMD EPYC, Intel Xeon).", "r²SCAN optical spectrum in VASP, 4 runs (101 to 103 atoms): 249 to 427 s each on 16 vCPUs (AMD EPYC, Intel Xeon)."]}